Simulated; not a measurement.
{"formula": "CeCo9Si4", "space_group": "I4/mcm", "property": "magnetic moments under pressure", "method": {"name": "r²SCAN, from cells of slightly less and more volume with the shape and atoms relaxed, at 0 K", "program": "dft", "known_error": "In our tests of r²SCAN on three strongly magnetic metals, the net moment's fall with pressure was within 12% of the measured one in two of them, but three times too small in YFe₂, and in 29 crystals whose d ln m/d ln V was 1 or more, another meta-GGA found no magnetic order in half, and typically differed by a factor of two in the rest."}, "notes": ["The remaining notes are on the crystal's structure and ground state.", "r²SCAN leaves the 4f electron of trivalent Ce at the Fermi level, which can make an insulator a metal. A partly filled 4f shell has several states in r²SCAN, and a calculation can end in one that is up to 0.1 eV per atom above the lowest.", "r²SCAN can give a metal moments that are too large, or that the real one lacks, and can choose the wrong order."], "caution": "The crystal's structure or ground state is in some doubt; see the notes after the results.", "structure": {"cell": {"a": 7.685, "c": 11.585}, "sites": [["Ce", "4a", 0, 0, 0.25], ["Co", "4d", 0, 0.5, 0], ["Co", "16k", 0.0678, 0.1966, 0], ["Co", "16l", 0.1293, 0.6293, 0.3191], ["Si", "16l", 0.1676, 0.6676, 0.1235]], "relaxed_in": "r²SCAN", "starting_structure": "a calculated one from the Materials Project"}, "values": {"log_moment_slope_with_log_volume": 1.48, "hydrostatic_bulk_modulus_GPa": 191}, "ground_state": {"method": "r²SCAN", "program": "dft", "energy_above_hull_meV_per_atom": 0, "magnetic_order": "ferromagnetic", "kind_of_order_is_decided_in_this_method": false}, "notes_on_the_results": {"notes": ["With 2% less and more volume (steps of 0.02 in ln V), and the shape and atoms relaxed, in the same magnetic order, the pressure changes by +3.98 and −3.64 GPa, which is a bulk modulus of 191 GPa. Each 1% of volume changes a by 0.31% and c by 0.37%.", "The integral of the spin density's size, which is 0.98 μB per atom, changes by −2.98% when squeezed and by +2.95% when stretched, so d ln m/d ln V is 1.48. The net moment changes by −0.119 and +0.071 μB per formula unit.", "The remaining notes are on the crystal's structure and ground state.", "The magnetic order is undecided, since the lowest states are too close to rank with confidence."]}, "run_times": {"this_property": ["r²SCAN relaxation in a fixed cell, 5 runs (28 atoms, 7×7×7 k-mesh, spin-polarised): from 3.1 min (3 steps) to 5.5 min (2 steps) on 16 vCPUs, summing to 20 min."]}}